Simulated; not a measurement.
{"molecule": "Fe(CO)3", "what": "How tricarbonyliron ionises, takes up an electron and breaks into ions, in the gas", "formula": "C3FeO3", "ligands": {"CO": "carbonyl"}, "about": "Each species is calculated as one molecule in vacuum, in its lowest form found. Molecules are chosen to fill series, and some have never been made.", "series": ["The ions of M(CO)3, in the gas", "The ions of Fe(CO)2L (L neutral), in the gas", "The ions of FeHₙ(CO)3, in the gas", "The ions of FeFₙ(CO)3, in the gas", "The ions of FeClₙ(CO)3, in the gas", "The ions of FeBrₙ(CO)3, in the gas", "The ions of FeIₙ(CO)3, in the gas", "The ions of Fe(CO)ₙ, in the gas", "Ions by the loss of CO from M(CO)3, in the gas", "Ions by the loss of CO from Fe(CO)2L (L neutral), in the gas", "Ions by the loss of L from Fe(CO)2L (L neutral), in the gas", "Ions by the loss of CO from FeHₙ(CO)3, in the gas", "Ions by the loss of CO from FeFₙ(CO)3, in the gas", "Ions by the loss of CO from FeClₙ(CO)3, in the gas", "Ions by the loss of CO from FeBrₙ(CO)3, in the gas", "Ions by the loss of CO from FeIₙ(CO)3, in the gas", "Ions by the loss of CO from Fe(CO)ₙ, in the gas"], "method": {"program": "PySCF 2.15.1, with density fitting. Our own code converges most of its orbitals, by direct minimisation, moves the atoms, and does some of its sums in a faster order.", "structures": "Relaxed in ωB97X-D3(BJ) and def2-TZVP (def2-SVP on C and H past 12 atoms), with core potentials beyond Kr, and with diffuse s and p functions for an anion. Differences of its forces gave the harmonic vibrations. Hirshfeld's charges and spins rest on spherical, spin-restricted Hartree–Fock atoms in their ground configurations, with fractional fillings.", "search": "A neutral's shapes, conformers and spins were searched with the learned potential OrbMol-v2, and then with DFT. Each ion was relaxed in its likely spins, first in def2-SVP, from the neutral's structure, from forms that the potential proposed and, with up to 8 atoms, from stretched and bent ones. It's the lowest form that any start reached, even if its bonds changed. Other isomers weren't searched for, and may lie lower.", "energies": "Differences of single points on those structures, with all electrons and scalar relativity (X2C), in x2c-TZVPPall with diffuse s, p and d functions (on H, x2c-TZVPall with a diffuse s). Each electronic state is the lowest found in ωB97X-D3(BJ), and the other methods start from it. Open shells are unrestricted, and so is a singlet where that was found to lower it. The main method is ωB97M-V, whose VV10 term is added after convergence, and B2GP-PLYP is a double hybrid. Each species has the spin that is lowest in ωB97M-V, unless all three other functionals put another lower. PBE0, and r²SCAN more so, tend to spread a hole or an extra electron too widely, which makes such ions too stable. An anion counts only if it holds its electron, in ωB97M-V and at its own structure, since the energy of one that doesn't depends on the basis.", "CCSD(T)": "On BHandHLYP's determinant of the same state, in x2c-QZVPPall with diffuse s to f functions (on H, x2c-TZVPPall with diffuse s and p). The empty orbitals are cut to the natural ones with fillings over about 10⁻⁴, and MP2 adds the rest. The valence is correlated, with the outer core of groups 1 to 12 and the filled d shell of groups 13 and 14. It isn't extrapolated to a complete basis.", "shared_terms": "Every method's value includes the same spin–orbit shift, from two-component X2C with Boettger's screening, in a split-valence basis, with 30% exact and 70% non-collinear Slater exchange, whose spin part is scaled where a transition metal's spin would otherwise change. In tests that scaling itself lowered a state by up to 0.14 eV (2% of an ionisation energy), and which states had it isn't recorded. The shift can also miss much of a degenerate level's lowering, which matters most in small radicals of heavy metals. Adiabatic values and thresholds are for 0 K, with the same unscaled zero-point energies. Vertical ones have none. An affinity is positive where the anion lies below the neutral.", "neutrals_whose_search_was_refined_in_PBE0-D3(BJ)_in_dft": ["Fe(CO)3", "Fe(CO)2", "CO"]}, "checks_against_measurements": ["On 24 measured vertical ionisation energies of transition metals' compounds (d⁰ and d¹⁰ halides and oxides, metallocenes and two carbonyls), ωB97M-V is off by a mean of 0.22 eV (2.3%), which passes the limit of 5% that was set beforehand, as do its trends. It had no case like this one, so this counts as unchecked.", "On 23 measured adiabatic ionisation energies of transition metals' compounds (small oxides, carbonyls, Cp compounds and three monofluorides), ωB97M-V is off by a mean of 0.22 eV (2.9%), which passes the limit of 5% that was set beforehand, as do its trends. Its mean signed error is -1.8%, and its largest is 0.68 eV. Its differences between related molecules are 16% off, and 37 of the 38 that are clearly not zero have the right sign. The other methods' mean errors are PBE0-D3(BJ) 2.4% on 23, r²SCAN-D4 2.7% on 23, B2GP-PLYP-D3(BJ) 7.1% on 23, CCSD(T) 1.7% on 14.", "On 36 measured adiabatic electron affinities of transition metals' compounds (mostly oxides and carbonyls, with only two halides), ωB97M-V is off by a mean of 0.20 eV (9.8%), which passes the limit of 12% that was set beforehand, as do its trends. It had no case like this one, so this counts as unchecked.", "On 14 measured vertical detachment energies (two thirds of them of metal halides' closed-shell anions), ωB97M-V is off by a mean of 0.13 eV (2.7%), but that is too few to judge. It gave no value for 1 more. Its mean signed error is -2.0%, and its largest is 0.22 eV. Its differences between related molecules are 17% off, and 5 of the 5 that are clearly not zero have the right sign. The other methods' mean errors are PBE0-D3(BJ) 11.1% on 14, r²SCAN-D4 15.0% on 14, B2GP-PLYP-D3(BJ) 5.4% on 14, CCSD(T) 1.2% on 14.", "On 16 measured thresholds of dissociative ionisation (of halomethanes, three hydrides and three carbonyls), ωB97M-V is off by a mean of 0.25 eV (2.1%), which passes the limit of 3% that was set beforehand, as do its trends. It had no case like this one, so this counts as unchecked.", "Vertical affinities and the other thresholds have no check of their own."], "check_of_the_search": "120 of these molecules, of up to 25 atoms, were drawn at random and calculated again from other starts, with twice the search. Of 63 main-group ones, 59 kept their ionisation energies and adiabatic affinity within 0.05 eV (about 0.5% of an ionisation energy), and in 1 a value changed by over 0.2 eV or only one search found the ion. Of 57 with a transition metal, 54 kept their ionisation energies and adiabatic affinity within 0.05 eV (about 0.5% of an ionisation energy), and in none a value changed by over 0.2 eV or only one search found the ion.", "check_in_a_second_code": "Psi4 1.11 repeated ωB97M-V's single points for 56 small molecules drawn at random, from its own first guess and with no search for the electronic state. Of 99 adiabatic ionisation energies and affinities, 88 agree within 0.02 eV (about 0.2% of an ionisation energy, or 1% of an affinity), and 9 differ by over 0.1 eV. In 8 of those Psi4's total energies are the higher, as they would be if it stopped in a higher state. The median difference is 0.3 meV. ", "doubts": ["Some of these results are doubtful; see the notes after them."], "ionisation": {"vertical_ionisation_energy": {"eV": {"ωB97M-V": 7.28, "PBE0-D3(BJ)": 7.5, "r²SCAN-D4": 8.07, "B2GP-PLYP-D3(BJ)": 7.74, "CCSD(T)": 7.5}, "agreement": "They agree on its sign, and span 0.79 eV (11% of ωB97M-V's).", "of_which_eV": {"spin–orbit": 0.0}}, "adiabatic_ionisation_energy": {"eV": {"ωB97M-V": 6.62, "PBE0-D3(BJ)": 7.05, "r²SCAN-D4": 7.84, "B2GP-PLYP-D3(BJ)": 7.31, "CCSD(T)": 7.16}, "agreement": "They agree on its sign, and span 1.22 eV (18% of ωB97M-V's).", "of_which_eV": {"zero-point": -0.03, "spin–orbit": 0.0}}, "the_ion's_relaxation_from_the_neutral's_structure_in_ωB97M-V_eV": -0.63, "the_orbital_that_is_emptied_in_ωB97M-V": {"percent_on": {"Fe 3d": 84, "C 2p": 8, "O 2p": 7}, "rms_radius_Å": 1.2, "without_that_electron_it_is_a": "quartet"}}, "attachment": {"vertical_electron_affinity": {"eV": {"ωB97M-V": 0.93, "PBE0-D3(BJ)": 1.06, "r²SCAN-D4": 1.27, "B2GP-PLYP-D3(BJ)": -0.25, "CCSD(T)": 0.94}, "agreement": "They disagree on its sign, and span 1.52 eV (163% of ωB97M-V's).", "of_which_eV": {"spin–orbit": 0.0}}, "adiabatic_electron_affinity": {"eV": {"ωB97M-V": 1.36, "PBE0-D3(BJ)": 1.58, "r²SCAN-D4": 1.91, "B2GP-PLYP-D3(BJ)": 1.48, "CCSD(T)": 1.75}, "agreement": "They agree on its sign, and span 0.55 eV (40% of ωB97M-V's).", "of_which_eV": {"zero-point": 0.0, "spin–orbit": 0.0}}, "anion's_vertical_detachment_energy": {"eV": {"ωB97M-V": 2.0, "PBE0-D3(BJ)": 2.21, "r²SCAN-D4": 2.45, "B2GP-PLYP-D3(BJ)": 2.78, "CCSD(T)": 2.49}, "agreement": "They agree on its sign, and span 0.78 eV (39% of ωB97M-V's).", "of_which_eV": {"spin–orbit": 0.0}}, "the_ion's_relaxation_from_the_neutral's_structure_in_ωB97M-V_eV": -0.43, "the_extra_electron's_orbital_in_the_relaxed_anion_in_ωB97M-V": {"percent_on": {"Fe 3d": 44, "C 2p": 31, "O 2p": 18, "beyond the free atoms' filled and partly filled shells": 4}, "rms_radius_Å": 1.7, "without_that_electron_it_is_a": "triplet"}}, "breaking": {"a_threshold_is": "The least energy that an electron has to bring, for two parts at rest in their lowest forms. An ion can appear later than that, since no barrier or rate of breaking is calculated, and attachment happens only at the molecule's resonances, which aren't calculated either. A negative threshold means that the step gives out energy. To break a bond into neutrals or an ion pair, an electron usually has to excite the molecule first, which can take several eV more than the energy given. Only the breaks that are listed were calculated, and another, such as one within a ligand or the loss of H2 or HX, may need less.", "breaks": [{"parts": [{"species": "Fe(CO)2", "name": "dicarbonyliron", "spins": {"Fe(CO)2": "triplet", "Fe(CO)2⁺": "quartet", "Fe(CO)2⁻": "doublet"}, "in_ωB97M-V_eV": {"adiabatic ionisation energy": 6.28, "adiabatic electron affinity": 0.87}}, {"species": "CO", "name": "carbon monoxide", "spins": {"CO": "singlet", "CO⁺": "doublet"}, "in_ωB97M-V_eV": {"adiabatic ionisation energy": 14.21}, "notes": ["No form of CO⁻ was found that holds its electron and lies less than 1 eV above CO, in ωB97X-D3(BJ) and without zero-point energy."]}], "thresholds": [{"bond dissociation energy at 0 K": "Fe(CO)3 → Fe(CO)2 + CO", "eV": {"ωB97M-V": 1.13, "PBE0-D3(BJ)": 1.5, "r²SCAN-D4": 2.18, "B2GP-PLYP-D3(BJ)": 1.34, "CCSD(T)": 1.37}, "agreement": "They agree on its sign, and span 1.05 eV (93% of ωB97M-V's).", "of_which_eV": {"zero-point": -0.08, "spin–orbit": 0.0}}, {"dissociative ionisation": "e⁻ + Fe(CO)3 → Fe(CO)2⁺ + CO + 2 e⁻", "eV": {"ωB97M-V": 7.41, "PBE0-D3(BJ)": 7.91, "r²SCAN-D4": 8.82, "B2GP-PLYP-D3(BJ)": 8.17, "CCSD(T)": 8.01}, "agreement": "They agree on its sign, and span 1.41 eV (19% of ωB97M-V's).", "of_which_eV": {"zero-point": -0.08, "spin–orbit": 0.0}, "dissociation_energy_of_Fe(CO)3⁺_into_these_in_ωB97M-V_eV": 0.79}, {"dissociative ionisation": "e⁻ + Fe(CO)3 → Fe(CO)2 + CO⁺ + 2 e⁻", "eV": {"ωB97M-V": 15.34, "PBE0-D3(BJ)": 15.48, "r²SCAN-D4": 16.02, "B2GP-PLYP-D3(BJ)": 15.37, "CCSD(T)": 15.36}, "agreement": "They agree on its sign, and span 0.68 eV (4% of ωB97M-V's).", "of_which_eV": {"zero-point": -0.08, "spin–orbit": 0.0}, "dissociation_energy_of_Fe(CO)3⁺_into_these_in_ωB97M-V_eV": 8.72}, {"dissociative attachment": "e⁻ + Fe(CO)3 → Fe(CO)2⁻ + CO", "eV": {"ωB97M-V": 0.26, "PBE0-D3(BJ)": 0.47, "r²SCAN-D4": 0.96, "B2GP-PLYP-D3(BJ)": 1.19, "CCSD(T)": 0.52}, "agreement": "They agree on its sign, and span 0.93 eV (358% of ωB97M-V's).", "of_which_eV": {"zero-point": -0.1, "spin–orbit": 0.0}, "dissociation_energy_of_Fe(CO)3⁻_into_these_in_ωB97M-V_eV": 1.62}, {"ion pair": "e⁻ + Fe(CO)3 → Fe(CO)2⁻ + CO⁺ + e⁻", "eV": {"ωB97M-V": 14.48, "PBE0-D3(BJ)": 14.45, "r²SCAN-D4": 14.79, "B2GP-PLYP-D3(BJ)": 15.22, "CCSD(T)": 14.52}, "agreement": "They agree on its sign, and span 0.77 eV (5% of ωB97M-V's).", "of_which_eV": {"zero-point": -0.09, "spin–orbit": 0.0}}]}], "notes": ["In ωB97M-V the lowest dissociative ionisation here is e⁻ + Fe(CO)3 → Fe(CO)2⁺ + CO + 2 e⁻, at 7.41 eV. It's the lowest in the other methods too."]}, "structures": [{"species": "Fe(CO)3", "spin": "triplet", "⟨S²⟩_in_ωB97M-V": 2.06, "spins_relaxed": ["singlet", "triplet"], "electronic_energies_of_other_low_spins_over_this_one_eV": {"singlet": {"ωB97M-V": 0.39, "PBE0-D3(BJ)": 0.4, "r²SCAN-D4": 0.44, "B2GP-PLYP-D3(BJ)": 0.43, "note": "This is a mixture of spins (⟨S²⟩ is 1.02 in ωB97M-V), so the pure singlet's gap may differ much. It's probably about twice as large."}}, "in_ωB97X-D3(BJ)": {"parts": [{"part": "Fe", "count": 1, "Hirshfeld_charge_e": 0.08, "Hirshfeld_spin": 1.91}, {"part": "CO", "count": 2, "distances_Å": {"Fe–C": 1.862}, "Hirshfeld_charge_e": -0.01, "Hirshfeld_spin": 0.08}, {"part": "CO", "count": 1, "distances_Å": {"Fe–C": 1.821}, "Hirshfeld_charge_e": -0.06, "Hirshfeld_spin": -0.08}], "angles_degrees": {"C–Fe–C": [101, 157]}, "zero_point_energy_eV": 0.638, "harmonic_wavenumbers_cm⁻¹": "64 67 72 279 296 340 388 436 462 465 524 530 2082 2096 2187", "atoms_Å": "Fe 0.000 0.000 0.000; C -0.012 -1.833 -0.327; O 0.014 -2.940 -0.585; C -0.355 1.585 0.909; O -0.539 2.588 1.414; C 0.914 0.615 -1.450; O 1.487 1.000 -2.361"}}, {"species": "Fe(CO)3⁺", "spin": "quartet", "⟨S²⟩_in_ωB97M-V": 3.79, "spins_relaxed": ["doublet", "quartet"], "starts_relaxed": {"by the learned potential": 32, "by DFT": 12}, "in_ωB97X-D3(BJ)": {"parts": [{"part": "Fe", "count": 1, "Hirshfeld_charge_e": 0.39, "Hirshfeld_spin": 2.93}, {"part": "CO", "count": 1, "distances_Å": {"Fe–C": 2.092}, "Hirshfeld_charge_e": 0.21, "Hirshfeld_spin": 0.03}, {"part": "CO", "count": 1, "distances_Å": {"Fe–C": 1.992}, "Hirshfeld_charge_e": 0.2, "Hirshfeld_spin": 0.02}, {"part": "CO", "count": 1, "distances_Å": {"Fe–C": 2.009}, "Hirshfeld_charge_e": 0.2, "Hirshfeld_spin": 0.02}], "angles_degrees": {"C–Fe–C": [96, 106, 157]}, "zero_point_energy_eV": 0.609, "harmonic_wavenumbers_cm⁻¹": "61 70 72 235 237 268 270 277 329 368 371 406 2271 2283 2314", "atoms_Å": "Fe 0.000 0.000 0.000; C -0.531 -2.023 0.050; O -0.815 -3.104 0.076; C -0.831 0.836 1.606; O -1.300 1.300 2.510; C 1.071 -0.097 -1.697; O 1.664 -0.169 -2.643"}}, {"species": "Fe(CO)3⁻", "spin": "doublet", "⟨S²⟩_in_ωB97M-V": 0.85, "spins_relaxed": ["doublet", "quartet"], "electronic_energies_of_other_low_spins_over_this_one_eV": {"quartet": {"ωB97M-V": 0.38, "PBE0-D3(BJ)": 0.31, "r²SCAN-D4": 0.4, "B2GP-PLYP-D3(BJ)": -0.21}}, "starts_relaxed": {"by the learned potential": 20, "by DFT": 11}, "in_ωB97X-D3(BJ)": {"parts": [{"part": "Fe", "count": 1, "Hirshfeld_charge_e": -0.12, "Hirshfeld_spin": 1.31}, {"part": "CO", "count": 3, "distances_Å": {"Fe–C": 1.78}, "Hirshfeld_charge_e": -0.29, "Hirshfeld_spin": -0.11}], "angles_degrees": {"C–Fe–C": [120]}, "zero_point_energy_eV": 0.636, "harmonic_wavenumbers_cm⁻¹": "49 53 74 301 302 392 454 519 520 561 610 610 1898 1898 2024", "atoms_Å": "Fe 0.000 0.000 0.000; C -0.331 -1.734 0.221; O -0.549 -2.871 0.367; C -0.560 1.170 1.218; O -0.929 1.935 2.018; C 0.887 0.561 -1.438; O 1.467 0.927 -2.381"}}], "notes_on_the_results": {"doubts": ["ωB97M-V is 0.60 eV from CCSD(T) for e⁻ + Fe(CO)3 → Fe(CO)2⁺ + CO + 2 e⁻ (and over 0.35 eV for the adiabatic electron affinity, the anion's vertical detachment energy and the adiabatic ionisation energy), so the main value is unsure.", "CCSD(T) is unsure, since its triples move it by 1.05 eV for e⁻ + Fe(CO)3 → Fe(CO)2⁺ + CO + 2 e⁻ (and over 0.6 eV for the anion's vertical detachment energy, the vertical ionisation energy and the adiabatic ionisation energy).", "The double hybrid lies 1.18 eV outside the other functionals' range for the vertical electron affinity. Either side may be wrong, as where one determinant describes a species badly.", "In the reference determinant of CCSD(T), Fe(CO)3 is a mixture of spins (⟨S²⟩ is 2.20, against 2.00 for a pure triplet), which makes CCSD(T) and B2GP-PLYP-D3(BJ) less sure.", "The methods disagree on the spin of Fe(CO)3⁻: the quartet is lower in B2GP-PLYP-D3(BJ), by up to 0.21 eV. The relaxed Fe(CO)3⁻ is taken as the doublet in every method.", "In the reference determinant of CCSD(T), Fe(CO)3⁻ is a mixture of spins (⟨S²⟩ is 1.29, against 0.75 for a pure doublet), which makes CCSD(T) and B2GP-PLYP-D3(BJ) less sure.", "In the reference determinant of CCSD(T), Fe(CO)2 is a mixture of spins (⟨S²⟩ is 2.26, against 2.00 for a pure triplet), which makes CCSD(T) and B2GP-PLYP-D3(BJ) less sure.", "The methods disagree on the spin of Fe(CO)2⁻: the quartet is lower in r²SCAN-D4, by up to 0.31 eV. The relaxed Fe(CO)2⁻ is taken as the doublet in every method.", "In ωB97M-V, Fe(CO)2⁻ is a mixture of spins (⟨S²⟩ is 2.08, against 0.75 for a pure doublet), and no energy is corrected for that.", "In ωB97M-V, Fe(CO)3⁻ at the neutral's structure is a mixture of spins (⟨S²⟩ is 1.12, against 0.75 for a pure doublet), and no energy is corrected for that.", "In the reference determinant of CCSD(T), Fe(CO)3 at the anion's structure is a mixture of spins (⟨S²⟩ is 2.39, against 2.00 for a pure triplet), which makes CCSD(T) and B2GP-PLYP-D3(BJ) less sure.", "In B2GP-PLYP-D3(BJ) and CCSD(T), Fe(CO)3 at the anion's structure slid away from the electronic state that it started in."]}, "run_times": ["ωB97X-D3(BJ) relaxations of a neutral species, with its vibrations, and its single points in four functionals and with spin–orbit coupling, and its ions at that structure, its Hartree–Fock orbitals and its dipole in small fields, in PySCF (7 atoms): 1,096 s on 8 vCPUs (AMD EPYC).", "CCSD(T) in a quadruple-zeta basis, in PySCF, 12 runs (5 to 7 atoms): 392 to 4,095 s each on 16 vCPUs (AMD EPYC, Intel Xeon).", "search over the ions' shapes, conformers and spins, with the learned potential OrbMol-v2, 2 runs (5 to 7 atoms): 21 to 39 s each on 4 vCPUs (AMD EPYC).", "ωB97X-D3(BJ) relaxations of a cation, with its vibrations, and its single points in four functionals and with spin–orbit coupling, in PySCF (7 atoms): 1,305 s on 8 vCPUs (AMD EPYC).", "ωB97X-D3(BJ) relaxations of an anion, with its vibrations, and its single points in four functionals and with spin–orbit coupling, in PySCF (7 atoms): 3,032 s on 8 vCPUs (AMD EPYC).", "ωB97X-D3(BJ) relaxations of a neutral species, with its vibrations, and its single points in four functionals and with spin–orbit coupling, and its ions at that structure, its Hartree–Fock orbitals and its dipole in small fields, in PySCF, 2 runs (2 to 5 atoms): 21 to 903 s each on 4 vCPUs (AMD EPYC).", "ωB97X-D3(BJ) relaxations of a cation, with its vibrations, and its single points in four functionals and with spin–orbit coupling, in PySCF, 2 runs (2 to 5 atoms): 26 to 600 s each on 4 vCPUs (AMD EPYC).", "ωB97X-D3(BJ) relaxations of an anion, with its vibrations, and its single points in four functionals and with spin–orbit coupling, in PySCF (5 atoms): 988 s on 4 vCPUs (AMD EPYC).", "CCSD(T) in a quadruple-zeta basis, in PySCF, 2 runs (2 atoms): 7 to 11 s each on 4 vCPUs (AMD EPYC).", "ωB97X-D3(BJ) relaxations of an anion, in PySCF (2 atoms): 14 s on 4 vCPUs (AMD EPYC)."]}